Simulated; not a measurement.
{"formula": "ScAgIn", "space_group": "P-6m2", "property": "magnetic ground state among collinear orders", "method": {"name": "r²SCAN", "program": "dft", "known_error": "On metals with no moment on V to Ni or in an f shell in our tests, it told rightly whether a magnet has a net moment or is an antiferromagnet in 4 of 7, gave moments to 7 of 18 that have no magnetic order, and made weak magnets' moments several times too large. Its competing phases and elements may have used any of our builds. Put on one zero, their energies agreed within 0.13 meV per atom in nine of ten, but about one magnetic run in fifty ended in another state."}, "notes": ["The moments are spins alone, and a site's is that within a sphere whose radius is about 0.4 of its atom's shortest bond.", "The polarisation is averaged over about 0.1 eV.", "r²SCAN can give a metal moments that are too large, or that the real one lacks, and can choose the wrong order."], "caution": "Some of these results are doubtful; see the notes after them.", "values": {"magnetic_order": "ferromagnetic", "kind_of_order_is_decided_in_this_method": true, "net_moment_μB_per_formula_unit": 0.39, "magnetisation_T": 0.072, "site_moments_μB": {"Sc": 0.26}, "spin_polarisation_at_fermi_level_percent": 41, "list_of_orders": [{"order": "parallel spins", "energy_meV_per_magnetic_atom": 0}, {"order": "spins opposed in 2/3 of the Sc–Sc pairs at 4.73 Å", "energy_meV_per_magnetic_atom": 12.2}, {"order": "no moments", "energy_meV_per_magnetic_atom": 25}]}, "structure": {"cell": {"a": 4.739, "c": 3.215}, "sites": [["Sc", "1a", 0, 0, 0], ["Ag", "1d", "1/3", "2/3", 0.5], ["In", "1f", "2/3", "1/3", 0.5]], "relaxed_in": "r²SCAN", "starting_structure": "a calculated one from the Alexandria database"}, "ground_state": {"method": "r²SCAN", "program": "dft", "energy_above_hull_meV_per_atom": 21}, "notes_on_the_results": {"notes": ["By their coarse meshes of k-points, the list's energies can be several meV off.", "Another structure of this formula, one from OQMD in space group P-62m, lies 12 meV per atom below the crystal.", "This is the lowest state found from seven collinear starts. The list's distances and energies, per Sc, are from rougher runs with fewer k-points, on the structure relaxed from parallel spins. With the two compared states relaxed and with the full k-points, the best other state lies 7.2 meV per Sc higher."]}}